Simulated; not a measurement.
{"step": "CH3CNCH* → CH2CNCH* + H*", "face": "Ir(111)", "about": "Part of a network of reactions for the thermal atomic layer deposition of Ir on itself. The slab was cut from the crystal at rev-vdW-DF2's lattice (a = 3.859 Å), and is 11.1 Å thick, with its lowest 67% of atoms held. In rev-vdW-DF2's tests of this slab with Cl, CO and an adatom, a finer k-mesh than the energies' moved an energy of adsorption by up to 0.02 eV (1.0%), a wider cell (where the site was the same) by 0.05 eV (2.3%), and more held layers by 0.06 eV (2.9%), where the percentages are of those energies' mean size.", "method": "Plane-wave PAW DFT in our DFT code. rev-vdW-DF2 made the structures and vibrations, from starts that learned potentials proposed, and r²SCAN+rVV10, optB88-vdW and RPBE are single points on those structures. optB88-vdW is close kin to rev-vdW-DF2, so their agreement shows little, and RPBE has no dispersion, so it binds large fragments too weakly. A star marks what is adsorbed. Each fragment is alone in its cell on a clean face, where a film that grows is crowded and rough. Energies are electronic, with no zero-point energy unless they say so. The slab is Ir96, with its lowest 64 atoms held, in a cell of 1.03 nm² by 27.5 Å, with a dipole correction. Its k-mesh is 2×2 shifted for structures and 3×3 shifted for energies, which are extrapolated from a Gaussian smearing of 0.2 eV. Each energy had a search for lower electronic states. rev-vdW-DF2's also tested for a magnet, and the other methods have spin only where it found one. Wavenumbers are with the slab held still, so by the reduced mass the stretch of a bond to one of its atoms is too low, by up to about half where that atom is much the lighter. Reactants and products are each at their lowest found, and apart, from runs that aren't among those timed here. Atoms count as bonded within 1.22 times the sum of their covalent radii plus 0.1 Å, and hollows of different stacking aren't told apart.", "search": "The learned potential PET-MAD began 18 scans and 40 guesses with the bonds half made, and refined the lowest, which it also tried at 24 other places. Another learned potential climbed from 32 copies of the lowest tops. DFT tried 3 of the lowest paths, and a lower one may exist. Moves between sites and conformers are taken to be faster than the step. One calculator jumped between all these structures, which is the likely cause of any warning on its trajectory's energy.", "known_errors": ["Against 15 barriers of small molecules on Ru, Rh, Ir and NiAl, derived from measurements (three are those of functionals that match molecular beams, one of them RPBE), the mean absolute error was 0.41 eV (46% of the mean size) in rev-vdW-DF2, 0.50 (55%) in r²SCAN+rVV10, 0.35 (39%) in optB88-vdW and 0.16 (18%) in RPBE. On average rev-vdW-DF2 put the 7 from the gas 0.56 eV (77%) too low, the 5 splittings on the surface 0.29 eV (31%) too low and the 3 recombinations 0.28 eV (22%) too high. In rev-vdW-DF2, 29 differences between them of over 0.2 eV (0.87 on average) were 58% off, and 86% had the right sign. So rev-vdW-DF2 missed our pass mark (0.2 eV and 25%, with differences under 50% off and 85% right in sign). RPBE met it. Trends between faces are barely tested. No measured case had a halogen, a precursor or a large ligand, or was on Mo or a silicide.", "A random 162 steps were searched again on PET-MAD alone, about three times as hard and from another seed. In rev-vdW-DF2 its top was over 0.1 eV lower (about 14% of a typical barrier) in 24, and that much higher in 11. Only 10 of the lower ones were converged saddles that lead to the products, and those were at most 0.5 eV lower.", "As a test of the program alone, VASP made r²SCAN+rVV10 single points on the same structures for 1099 steps of smaller fragments without spin. Its barriers differed from our DFT code's by a mean 0.004 eV (0.6% of their mean size), and by at most 0.03."], "outcome": "The top is a saddle that was converged on DFT's forces, with a negative curvature along its mode. DFT relaxations from its two sides gave the structures before and after it. Those could stop at 0.05 eV/Å, so either may be a shelf and no true minimum.", "top_above_the_reactants_eV": {"rev-vdW-DF2": 0.57, "r²SCAN+rVV10": 0.54, "optB88-vdW": 0.68, "RPBE": 0.73, "range": "0.19 eV, 30% of their mean size (0.14 eV without RPBE)"}, "reaction_energy_eV": {"rev-vdW-DF2": -0.06, "r²SCAN+rVV10": -0.12, "optB88-vdW": 0.0, "RPBE": 0.11, "range": "0.23 eV, of values near zero (0.12 eV without RPBE)", "signs": "differ, but only by RPBE's"}, "rates": {"about": "By transition-state theory, at kT/h over the highest in free energy of the top and the two sides, with no tunnelling, diffusion or count of equivalent paths. Where two fragments meet, a constant is per site, and is to be multiplied by both coverages. The adsorbate's atoms vibrate harmonically on a rigid slab, with imaginary modes and those under 50 cm⁻¹ raised to that, which understates the entropy of what is loosely bound.", "°C": [200, 300, 400], "forward": {"rev-vdW-DF2_zero_point_change_to_the_top_eV": -0.13, "rev-vdW-DF2_prefactor_over_the_top_at_300_°C_per_s": "3.2e+12", "log10_rate_constant_per_s": {"rev-vdW-DF2": [7.7, 8.6, 9.2], "r²SCAN+rVV10": [8.1, 8.9, 9.5], "optB88-vdW": [6.6, 7.7, 8.5], "RPBE": [6.0, 7.2, 8.0], "range": [2.1, 1.7, 1.5], "range_without_RPBE": [1.5, 1.2, 1.0]}}, "backward": {"rev-vdW-DF2_zero_point_change_to_the_top_eV": -0.01, "rev-vdW-DF2_prefactor_over_the_top_at_300_°C_per_s": "8.5e+12", "log10_rate_constant_per_s": {"rev-vdW-DF2": [6.2, 7.4, 8.2], "r²SCAN+rVV10": [6.0, 7.3, 8.1], "optB88-vdW": [5.8, 7.1, 8.0], "RPBE": [6.3, 7.5, 8.3], "range": [0.5, 0.4, 0.3], "range_without_RPBE": [0.4, 0.3, 0.2]}}}, "in_rev-vdW-DF2": {"apart": {"CH3CNCH*": "C to 2 Ir; C to 1 Ir", "CH2CNCH*": "C to 1 Ir (×2); C to 2 Ir", "H*": "H to 1 Ir"}, "along_the_path": {"before": {"eV_against_the_top_on_the_structures_mesh": -0.4, "parting_C5–H8_Å": 1.13, "bonded": "C to 1 Ir; C to 2 Ir"}, "top": {"eV_against_the_top_on_the_structures_mesh": 0.0, "parting_C5–H8_Å": 1.5, "bonded": "C to 1 Ir (×2); C to 2 Ir; H to 1 Ir"}, "after": {"eV_against_the_top_on_the_structures_mesh": -0.48, "parting_C5–H8_Å": 2.62, "bonded": "C to 1 Ir (×2); C to 2 Ir; H to 3 Ir"}}, "at_the_top": {"bonds_to_the_slab_Å": {"C1–Ir(s)": [2.0], "C4–Ir(s)": [2.12, 2.12], "C5–Ir(s)": [2.27], "H8–Ir(s)": [1.63]}, "own_bonds_Å": {"C1–H2": 1.1, "C1–N3": 1.29, "N3–C4": 1.39, "C4–C5": 1.5, "C5–H6": 1.1, "C5–H7": 1.1}, "bader_charge_e": -0.21, "bader_charges_e": {"C1": 0.5, "H2": 0.07, "N3": -1.09, "C4": 0.21, "C5": -0.08, "H6": 0.06, "H7": 0.06, "H8": 0.06}, "work_function_eV": {"clean": 5.75, "with_it": 5.33}, "d_band_centre_of_the_bonded_atoms_when_clean_eV": -2.13, "largest_move_of_a_slab_atom_Å": 0.16, "wavenumbers_cm-1": "750i 142 160 209 250 295 392 421 482 607 615 779 822 937 1098 1104 1144 1209 1379 1395 2069 2947 3008 3012", "structure_Å": "C1 0.00 0.00 2.11; H2 -0.72 -0.42 2.82; N3 1.04 0.61 2.59; C4 1.96 1.13 1.68; C5 3.16 1.83 2.26; H6 3.78 1.15 2.86; H7 2.88 2.73 2.83; H8 4.39 2.46 1.68; Ir(s) -0.29 -0.16 0.14; Ir(s) 2.49 -0.13 0.07; Ir(s) 1.13 2.23 0.07; Ir(s) 3.89 2.25 0.15"}}, "run_times": ["a search for a fragment's poses with the learned potential PET-MAD (104 atoms): 457 s on 16 vCPUs (AMD EPYC).", "a search for a step's saddles with the learned potential PET-MAD (104 atoms): 561 s on 16 vCPUs (AMD EPYC).", "rev-vdW-DF2 search for a saddle and its ends in our DFT code, with the learned potential PET-MAD choosing the steps, 2 runs (104 atoms): 685 to 774 s each on 16 vCPUs (AMD EPYC).", "rev-vdW-DF2 relaxation of a slab in our DFT code (96 atoms): 58 s on 16 vCPUs (AMD EPYC).", "rev-vdW-DF2 single point on a slab in our DFT code, with a search for lower electronic states, 3 runs (96 to 104 atoms): 30 to 682 s each on 16 vCPUs (AMD EPYC, Intel Xeon).", "r²SCAN+rVV10 single point on a slab in our DFT code, with a search for lower electronic states, 2 runs (96 to 104 atoms): 206 to 233 s each on 16 vCPUs (AMD EPYC).", "optB88-vdW single point on a slab in our DFT code, with a search for lower electronic states, 2 runs (96 to 104 atoms): 52 to 92 s each on 16 vCPUs (AMD EPYC).", "RPBE single point on a slab in our DFT code, with a search for lower electronic states, 2 runs (96 to 104 atoms): 39 to 65 s each on 16 vCPUs (AMD EPYC).", "searches for saddles and their ends with a learned potential, and not DFT (104 atoms): 25 s on one shared H100.", "rev-vdW-DF2 force constants of an adsorbate by finite differences in our DFT code, 2 runs (104 atoms): 603 to 868 s each on 16 vCPUs (AMD EPYC, Intel Xeon)."]}